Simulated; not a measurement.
{"what": "the Sn 3d, F 1s, O 1s and Zn 2p XPS lines at a defect", "defect": "Sn in place of Ga", "passivant": "F", "place": "3.9 Å into the amorphous InGaZnO₄ from interface 1, amorphous InGaZnO₄ under amorphous SiO₂", "stack": "amorphous SiO₂ on amorphous InGaZnO₄ (model 2)", "model": "The clean cell has 245 atoms and is 11.0 × 11.0 Å in the plane. It repeats 14 Å of amorphous InGaZnO₄ and 13 Å of amorphous SiO₂, with no vacuum. The periodic stack has 14 Å of amorphous InGaZnO₄ and 13 Å of amorphous SiO₂, with two abrupt interfaces and no hydrogen. Both glasses were melted and quenched together, with walls to keep their cations from mixing, on the learned potential NEP89, and then annealed on the learned potential PET-MAD, while a restraint kept the layers from polarising along the normal. This one was chosen from 8 that r²SCAN relaxed, by their energies, gaps, built-in fields and odd coordinations. r²SCAN aged it by keeping whichever of 280 local disturbances lowered it, and relaxed its atoms and its period at a fixed area. It is one model of many possible local structures.", "method": "XPS binding energies by ΔSCF in VASP 6.6.1, with plane waves to 420 eV and PAW potentials, in the screened hybrid HSE06, the meta-GGA r²SCAN and the GGA PBEsol, each self-consistent. A binding energy is the total energy with one core electron taken from one atom, less the ground state's, with the atoms held. The valence electrons relax about the hole. The hole is spherical and has no spin, and the other core electrons are frozen, so there are no multiplets, spin–orbit splittings, satellites or widths. The structures were relaxed beforehand in our DFT code's HSE06. The runs have the one k-point (¼, ¼, ¼). The electron leaves the cell, and the hole's periodic images are removed by this study's own solution of Komsa and Pasquarello's model, with the layers' calculated optical permittivities. That leaves a lone hole at its nearest interface, with the thick layer on each side going on for ever, and with any layer of under 8.5 Å between them as it is. No layer has free carriers. The defect has the lowest form that a search found near its site, from starts that were built by rule or proposed by learned potentials. It's named as it was built, and its bonds show what it became. Only a few of the added and near atoms have a hole. Most near ones were picked for a bond to an added atom or for the largest change of their potential in our DFT code, so they aren't typical. Each charge has the spin that a search for lower electronic states found in our DFT code, and keeps it with the hole. Of the charges that stayed at the defect, those given are up to three that HSE06 has lowest as the Fermi level crosses the upper half of the gap of amorphous InGaZnO₄, with the one at its top, and the neutral one of a bare O vacancy. None under −4 was tried, and those over +4 only for some impurities and added protons. The defect's own images are removed by that model too, with static permittivities, and its cell is lined up with the clean stack at the far atoms. The PAW files are F, Ga_d, In_d, O, Si_GW, Sn_d and Zn. VASP's warning from BRMIX comes once, as a charged cell's run starts from neutral atoms' densities, and is harmless there. Where mixing didn't settle, a run went on by direct minimisation, and any error from FEXCP is that first try's.", "known_errors": "Against measurements, this study's HSE06 values (r²SCAN's at metals) were off on average by 0.32 eV (28.4%) in 55 shifts of atoms at interfaces or defects (with the right sign in 50 of the 51 of 0.3 eV or more), 0.33 eV (12.1%) in 16 shifts between layers (with the right sign in 16 of the 16 of 0.3 eV or more) and 0.42 eV (42% of a typical shift of 1 eV) in 38 lines counted from another element's or from a metal's Fermi level. Our marks are 25% with nine right signs in ten for each of the first two groups, and 0.5 eV for the third. By those, the first misses. Without GeO₂'s values, whose miss led us to change Ge's PAW file, the first group was 0.29 eV (26.6%) off, and the first misses. 49 more measured values have no calculated one. A measured peak's assignment to a bonding is itself often inferred, and some were measured on another shell, as Ga's and Ge's 3d. Of the shifts in the first two groups, O's 12 were 0.50 eV (32.1%) off. As a test of the frozen core, HSE06's shifts between gas molecules were set against all-electron ΔSCF in PySCF: Sn 3d was, in one shift, 0.13 eV (4%) too large; F 1s was, on average over 9 shifts, 0.05 eV (3%) off, mostly too large; O 1s was, on average over 15 shifts, 0.02 eV (1%) off; Zn 2p was, on average over 2 shifts, 0.07 eV (5%) too small. In r²SCAN, a cell of twice the area moved six shifts in three clean stacks by up to 0.04 eV (4% of a shift of 1 eV), and a 4 × 4 mesh of k-points by up to 0.01. A shift between two layers includes this model's interface dipole. Its error can only be judged from the band offsets, which have the functional's own error too. In our DFT code's HSE06 its barrier for holes from amorphous InGaZnO₄ into amorphous SiO₂, as a mean over its interfaces, is 0.48 eV (30%) under one laboratory's measurement. Over this study's defects the size checks average 0.02, 0.03 and 0.07 eV at charges 0, ±1 and ±2 (about 9, 3 and 6% of the initial-state changes), though far-reaching forms have none. At ±3 and ±4, where few have one, the correction for the defect's images averages 0.4 eV (25%). No higher charge has one, so those are the least sure. ", "conventions": "A shift is positive where the binding energy is higher, and counts from a layer's mean line in the clean stack: O 1s and Zn 2p from that of the amorphous InGaZnO₄. A mean line is that of the layer's regular inner atoms, with their mean initial state and the mean screening of up to three of them. A shift's initial-state part is that of the core's Kohn–Sham level in the ground state, and its final-state part is the rest, which comes from how the hole is screened. Each binding energy is calculated as a difference from the same line in a gas, and put on an absolute scale by the measured Sn 3d₅/₂ at 492.74 eV in SnH₄ (as given in Avanzino and Jolly, Lawrence Berkeley Laboratory report LBL-3932, 1975, on an old scale that is probably about 0.2 eV low), F 1s at 694.23 eV in HF (as given in Huang, J. Chem. Theory Comput., 20, 7990, 2024), O 1s at 539.9 eV in H₂O (as given in Huang, J. Chem. Theory Comput., 20, 7990, 2024) and Zn 2p₃/₂ at 1029.1 eV in Zn (as given in J. Chem. Phys., 68, 696, 1978). A shift uses no measured value. The valence edge of amorphous InGaZnO₄ is its bulk's, at the layer's middle in the clean stack, in each functional's own bands, and a crystal's includes spin–orbit coupling. Its distance from this cell's last filled level is our DFT code's, with r²SCAN's for PBEsol. A measurement from the Fermi level is higher by that level's height over the edge. An IAO charge is an atom's charge in our DFT code's intrinsic atomic orbitals, in HSE06, without the hole. Atoms keep their numbers in the clean stack. A depth counts from the plane that divides two layers, which an interface's own atoms can lie on either side of. Interface 1 is amorphous InGaZnO₄ under amorphous SiO₂. Interface 2 is amorphous InGaZnO₄ over amorphous SiO₂. Added atoms follow the last. A change is an atom's binding energy with the defect, less its own in the clean stack. Places in Å count from the defect's centre, with z across the layers.", "mean_lines_of_the_clean_stack": [{"line": "Zn 2p", "layer": "amorphous InGaZnO₄", "inner_atoms": 10, "of_which_a_hole_counts_in_the_mean": 3, "shift_eV": "the zero", "Zn 2p₃/₂ binding energy from the valence edge of amorphous InGaZnO₄, eV": {"HSE06": 1018.98, "r²SCAN": 1019.67, "PBEsol": 1019.78}, "standard_deviation_of_their_initial_state_shifts_in_PBEsol_eV": 0.25, "slope_of_the_layer's_initial_state_shifts_along_z_in_PBEsol_eV_per_nm": -0.07, "part of the line that is screening by the other layers, in the continuum model, eV": 0.05}, {"line": "O 1s", "layer": "amorphous InGaZnO₄", "inner_atoms": 46, "of_which_a_hole_counts_in_the_mean": 3, "shift_eV": "the zero", "O 1s binding energy from the valence edge of amorphous InGaZnO₄, eV": {"HSE06": 527.93, "r²SCAN": 528.75, "PBEsol": 529.07}, "standard_deviation_of_their_initial_state_shifts_in_PBEsol_eV": 0.33, "slope_of_the_layer's_initial_state_shifts_along_z_in_PBEsol_eV_per_nm": -0.07, "part of the line that is screening by the other layers, in the continuum model, eV": 0.04}, {"line": "O 1s", "layer": "amorphous SiO₂", "inner_atoms": 34, "of_which_a_hole_counts_in_the_mean": 3, "shift_eV": {"HSE06": 1.82, "r²SCAN": 1.83, "PBEsol": 1.73}, "O 1s binding energy from the valence edge of amorphous InGaZnO₄, eV": {"HSE06": 529.75, "r²SCAN": 530.58, "PBEsol": 530.8}, "standard_deviation_of_their_initial_state_shifts_in_PBEsol_eV": 0.21, "slope_of_the_layer's_initial_state_shifts_along_z_in_PBEsol_eV_per_nm": -0.48, "part of the line that is screening by the other layers, in the continuum model, eV": -0.09}], "the_same_atoms_in_the_clean_stack": [{"atom": "O202", "place": "4.2 Å into the amorphous InGaZnO₄ from interface 1", "bonds_angstrom": {"Ga19": 1.855, "Ga15": 1.891, "Ga17": 1.924}, "bond_angles_degrees": [107, 124, 128], "iao_charge": -0.77, "O 1s shift, eV": {"HSE06": 0.44, "r²SCAN": 0.42, "PBEsol": 0.41}, "parts_of_PBEsol's_shift_eV": {"initial_state": 0.16, "final_state": 0.25}}, {"atom": "Zn55", "place": "6.5 Å into the amorphous InGaZnO₄ from interface 1", "bonds_angstrom": {"O215": 1.86, "O230": 1.969, "O133": 2.017, "O179": 2.051}, "iao_charge": 1.53, "Zn 2p shift, eV": {"HSE06": 0.03, "r²SCAN": 0.03, "PBEsol": 0.03}, "parts_of_PBEsol's_shift_eV": {"initial_state": 0.15, "final_state": -0.12}}], "with_the_defect": [{"charge": "0", "net_spin_moment_mu_B": 0, "Fermi levels at which our DFT code's HSE06 has it lowest of the charges that stayed at the defect, in eV over the valence edge of amorphous InGaZnO₄ where that layer comes nearest, in a gap of 2.62 eV": [0.0, 2.62], "place": "5.0 Å into the amorphous InGaZnO₄ from interface 1", "new_bonds_angstrom": {"Ga3–F247": 2.13, "Ga5–O127": 2.11, "Zn55–F247": 2.18, "O106–Sn246": 2.0, "O107–Sn246": 1.98, "O126–Sn246": 2.28, "O127–Sn246": 2.07, "O202–Sn246": 2.02, "Sn246–F247": 2.1}, "broken_bonds_angstrom": {"Zn45–O63": 2.7}, "atoms_with_a_hole": [{"atom": "Sn246", "which": "added", "place": "4.1 Å into the amorphous InGaZnO₄ from interface 1", "bonds_angstrom": {"O107": 1.978, "O106": 2.002, "O202": 2.018, "O127": 2.066, "F247": 2.098, "O126": 2.277}, "iao_charge": 1.79, "Sn 3d₅/₂ binding energy from the valence edge of amorphous InGaZnO₄, eV": {"HSE06": 484.67, "r²SCAN": 485.23, "PBEsol": 485.35}}, {"atom": "F247", "which": "added", "place": "5.9 Å into the amorphous InGaZnO₄ from interface 1", "bonds_angstrom": {"Sn246": 2.098, "Ga3": 2.125, "Zn55": 2.179}, "bond_angles_degrees": [87, 112, 141], "iao_charge": -0.56, "F 1s binding energy from the valence edge of amorphous InGaZnO₄, eV": {"HSE06": 682.12, "r²SCAN": 683.03, "PBEsol": 683.13}}, {"atom": "O202", "which": "bonded to the added Sn", "place": "4.0 Å into the amorphous InGaZnO₄ from interface 1", "bonds_angstrom": {"Ga15": 1.909, "Ga17": 1.913, "Sn246": 2.018}, "bond_angles_degrees": [110, 120, 126], "iao_charge": -0.79, "O 1s shift, eV": {"HSE06": 0.58, "r²SCAN": 0.54, "PBEsol": 0.52}, "parts_of_PBEsol's_shift_eV": {"initial_state": 0.35, "final_state": 0.17}, "change_eV": {"HSE06": 0.14, "r²SCAN": 0.13, "PBEsol": 0.11}, "parts_of_PBEsol's_change_eV": {"initial_state": 0.2, "final_state": -0.09}}, {"atom": "Zn55", "which": "bonded to the added F", "place": "6.6 Å into the amorphous InGaZnO₄ from interface 1", "bonds_angstrom": {"O215": 1.892, "O230": 1.974, "O179": 2.081, "O133": 2.082, "F247": 2.179}, "iao_charge": 1.53, "Zn 2p shift, eV": {"HSE06": -0.22, "r²SCAN": -0.2, "PBEsol": -0.21}, "parts_of_PBEsol's_shift_eV": {"initial_state": -0.23, "final_state": 0.02}, "change_eV": {"HSE06": -0.25, "r²SCAN": -0.24, "PBEsol": -0.24}, "parts_of_PBEsol's_change_eV": {"initial_state": -0.39, "final_state": 0.15}}], "near_atoms_angstrom": {"Sn246": [-0.07, -0.58, 0.87], "F247": [0.07, 0.57, -0.87], "O127": [1.91, -0.36, 0.34], "O202": [-1.68, 0.64, 0.95], "O107": [-0.21, -2.2, -0.25], "Ga3": [2.06, 0.6, -1.64], "O106": [0.26, -0.25, 2.82], "Ga15": [-2.7, 0.96, -0.64], "Zn55": [-0.09, 2.64, -1.56], "O89": [-2.74, -0.86, -1.13], "O126": [-1.56, -2.07, 1.74], "O65": [1.49, -0.89, -2.66], "O230": [-1.86, 1.85, -1.95], "O80": [2.53, 2.13, -0.59], "Zn48": [-2.28, -2.6, -0.29], "O133": [1.1, 1.64, -2.95], "O215": [-0.19, 3.63, 0.04], "Ga10": [0.17, 0.1, -3.72], "O234": [1.67, -2.82, 2.03]}, "PBEsol's initial-state changes of the near atoms' lines, with no hole, eV": {"O127 1s": 0.27, "O202 1s": 0.2, "O107 1s": 0.15, "Ga3 2p": 0.19, "O106 1s": 0.19, "Ga15 2p": -0.04, "Zn55 2p": -0.39, "O89 1s": -0.03, "O126 1s": 0.66, "O65 1s": 0.04, "O230 1s": -0.34, "O80 1s": 0.35, "Zn48 2p": 0.24, "O133 1s": -0.27, "O215 1s": -0.12, "Ga10 2p": -0.03, "O234 1s": -0.03}}], "agreement_of_the_functionals_on_the_changes": {"margin": 0.1, "all methods": {"on_each_atom's_sign": {"agree": 2, "disagree": 0}, "on_each_pair's_order": {"agree": 1, "disagree": 0}}, "r²SCAN against HSE06": {"on_each_atom's_sign": {"agree": 2, "disagree": 0}, "on_each_pair's_order": {"agree": 1, "disagree": 0}, "mean_difference": 0.0, "mean_absolute_difference_as_percent_of_the_mean_size": 5.1, "mean_absolute_difference_in_changes_between_atoms_as_percent_of_their_mean_size": 5.1}, "PBEsol against HSE06": {"on_each_atom's_sign": {"agree": 2, "disagree": 0}, "on_each_pair's_order": {"agree": 1, "disagree": 0}, "mean_difference": -0.01, "mean_absolute_difference_as_percent_of_the_mean_size": 10.3, "mean_absolute_difference_in_changes_between_atoms_as_percent_of_their_mean_size": 10.3}}, "median minutes for one hole on 32 CPUs, with each functional starting from the last one's orbitals": {"PBEsol": 5.8, "r²SCAN": 6.4, "HSE06": 66.3}, "run_times": ["single points of the ground state in VASP, in PBEsol, then r²SCAN, then HSE06, 2 runs (245 to 246 atoms): 4,567 to 7,846 s each on 32 vCPUs (AMD EPYC).", "single points with a core hole in VASP, in PBEsol, then r²SCAN, then HSE06, 14 runs (245 to 246 atoms): 3,062 to 6,152 s each on 32 vCPUs (AMD EPYC, Intel Xeon)."]}